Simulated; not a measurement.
{"material": "Na(110) on N-ended TaN(11−21) (ε-TaN structure)", "family": "metal films on conducting carbides and nitrides", "design": {"metal": "Na(110)", "substrate": "epsilon-TaN(11-21):N"}, "interface": "Na(110) on N-ended TaN(11−21) (ε-TaN structure)", "metal_structure": "bcc", "model": "A clean film on a clean face, at 0 K. It is strained to a common cell with at least six of its atoms to a layer, and never to a smaller one or a multiple of that, even where the two lattices match, so it usually meets the face at many different sites. The work of adhesion is the work to part them, or twice the metal's surface energy if that is less. The contact angle follows from it by the Young–Dupré equation.", "method": "r²SCAN+rVV10 with PAW at 450 eV, in the DFT code. The learned potential PET-MAD searched for the face's reconstruction and the film's placing, and DFT relaxed the lowest that it found, with the ceramic's lower half held and the film's outer layers rigid. There is no dipole correction. Each material's crystal and surface energy, and an insulator's band edges, were calculated once beforehand, and aren't among this design's timed runs.", "check_against_measurements": {"summary": "The work of adhesion was compared with published wetting, mostly read at second hand (Samsonov 1980, Xiao 1996, Nicholas 1998, Frage 2002, and others). Nearly all is of liquid drops, whose works were divided by 0.78, the median ratio of the liquids' measured tensions to the calculated surface energies. Only six pairs on these crystals were scored, too few for a verdict. Changes between Ag, Cu, Co and Ni on TiN were 0.89 J/m² off, against 1.68 for predicting none. The one change of substrate was 2.7 J/m² off, against a single doubtful angle for Co on ZrN, so the least change is supported only for a change of metal. On TiN and TiC, Ag, Cu, Co and Sn came out 0.5 to 1.2 J/m² too high. Pairs that reacted in the laboratory or were disputed were left out, though some are allowed here, such as Co on TiC. The angle was not scored, and the height is unchecked. Those six are all on the rock salt structure. Two that were found later, Cu on Mo₂C and Ag on Ti₂SnC, were missed by 0.1 and 0.2 J/m². The second was calculated to wet fully, so its value is just twice silver's surface energy. The other structures are unchecked, as are films of Sb, Bi and compounds.", "properties": {"work of adhesion": {"bar": "missed, with an error in a change of 1.30 J/m² where at most 0.45 was allowed, on 4 independent changes where 8 were needed", "least_change_taken_as_resolved": "1.5 J/m²"}}}, "warnings": ["This face's ending names its highest atoms, or an ionic crystal's highest cation, which needn't make up its whole outer plane."], "caution": "Some of these results are doubtful; see the notes after them.", "work_of_adhesion_J_per_m2": 0.53, "work_to_part_J_per_m2": 1.36, "work_to_part_before_sides_relax_J_per_m2": 1.71, "work_to_part_by_PET_MAD_J_per_m2": 1.3, "contact_angle_degrees": 0, "metal_surface_energy_J_per_m2": 0.26, "ceramic_surface_energy_mean_of_both_faces_J_per_m2": 3.29, "first_layer_above_highest_ceramic_atom_angstrom": 1.13, "first_layer_to_nearest_ceramic_atom": {"Na–Ta": {"least_angstrom": 3.08, "mean_angstrom": 3.19}, "Na–N": {"least_angstrom": 2.31, "mean_angstrom": 2.48}}, "in_the_top_angstrom_of_a_cell_of_the_bare_face": "2 N and 1 Ta", "area_angstrom2": 105.0, "film_principal_strains": [0.0676, -0.0187], "angle_as_laid_between_film_shortest_in_plane_bond_and_face_shortest_repeat_degrees": 11.5, "k_mesh": [3, 2, 1], "crystals": ["TaN is indexed in P-62m, with a = 5.189 Å, c = 2.904 Å, as DFT relaxed it. It started from the Crystallography Open Database's entry 2106407, which PET-MAD relaxed first."], "structure_relaxed_by_PET_MAD": {"cell_angstrom": [[6.792, 5.886, 0.0], [-4.255, 11.772, 0.0], [0.0, 0.0, 30.391]], "elements": ["Ta", "Ta", "Ta", "N", "N", "N", "N", "N", "N", "N", "N", "N", "Ta", "Ta", "Ta", "Ta", "Ta", "Ta", "Ta", "Ta", "Ta", "N", "N", "N", "N", "N", "N", "N", "N", "N", "Ta", "Ta", "Ta", "Ta", "Ta", "Ta", "Ta", "Ta", "Ta", "N", "N", "N", "N", "N", "N", "N", "N", "N", "Ta", "Ta", "Ta", "Ta", "Ta", "Ta", "Ta", "Ta", "Ta", "N", "N", "N", "N", "N", "N", "N", "N", "N", "Ta", "Ta", "Ta", "Ta", "Ta", "Ta", "Ta", "Ta", "Ta", "N", "N", "N", "N", "N", "N", "N", "N", "N", "Ta", "Ta", "Ta", "Ta", "Ta", "Ta", "Na", "Na", "Na", "Na", "Na", "Na", "Na", "Na", "Na", "Na", "Na", "Na", "Na", "Na", "Na", "Na", "Na", "Na", "Na", "Na", "Na", "Na", "Na", "Na", "Na", "Na", "Na", "Na", "Na", "Na", "Na", "Na"], "positions_angstrom": [[0.01, 7.344, 13.64], [0.876, 13.254, 13.675], [5.96, 7.329, 13.658], [-2.931, 10.101, 13.647], [2.158, 4.222, 13.636], [3.005, 10.099, 13.632], [1.184, 14.911, 14.67], [-0.62, 3.136, 14.553], [0.244, 9.021, 14.561], [-0.516, 11.782, 13.381], [4.552, 5.871, 13.368], [-1.386, 5.885, 13.382], [0.989, 10.172, 13.126], [1.833, 16.049, 13.142], [0.142, 4.281, 13.135], [3.35, 12.009, 13.029], [-2.575, 12.009, 13.065], [2.496, 6.144, 13.023], [-2.046, 9.132, 12.148], [3.054, 3.249, 12.154], [3.896, 9.132, 12.145], [0.776, 5.953, 11.747], [1.628, 11.839, 11.746], [6.735, 5.95, 11.771], [-0.244, 9.803, 11.386], [0.603, 15.687, 11.386], [-1.09, 3.913, 11.389], [3.91, 13.326, 11.399], [-2.033, 13.327, 11.414], [3.063, 7.438, 11.397], [1.003, 8.006, 11.141], [1.848, 13.895, 11.154], [0.162, 2.116, 11.15], [-1.265, 6.025, 11.147], [-0.415, 11.917, 11.154], [4.687, 6.022, 11.152], [-3.397, 10.777, 10.228], [1.702, 4.89, 10.217], [2.55, 10.775, 10.217], [-0.616, 7.573, 9.768], [0.229, 13.459, 9.768], [5.33, 7.573, 9.768], [-1.631, 11.439, 9.424], [3.47, 5.553, 9.424], [4.315, 11.439, 9.424], [2.493, 15.014, 9.424], [0.802, 3.241, 9.424], [1.648, 9.128, 9.424], [-2.7, 7.691, 9.216], [-1.855, 13.577, 9.216], [3.246, 7.691, 9.216], [-0.436, 9.653, 9.216], [0.409, 15.539, 9.216], [-1.282, 3.767, 9.216], [0.267, 6.555, 8.24], [1.113, 12.441, 8.24], [6.214, 6.555, 8.24], [-2.008, 9.183, 7.776], [3.093, 3.297, 7.776], [3.938, 9.183, 7.776], [2.9, 13.083, 7.514], [1.209, 1.311, 7.514], [2.055, 7.197, 7.514], [0.223, 10.76, 7.514], [5.324, 4.874, 7.514], [-0.622, 4.874, 7.514], [2.683, 15.224, 7.27], [0.992, 3.452, 7.27], [1.837, 9.338, 7.27], [-1.865, 11.279, 7.268], [3.236, 5.393, 7.268], [4.081, 11.279, 7.268], [-1.084, 8.114, 6.273], [-0.238, 14.0, 6.273], [4.863, 8.114, 6.273], [-3.497, 10.895, 5.946], [1.604, 5.009, 5.946], [2.45, 10.895, 5.946], [0.676, 8.833, 5.5], [1.521, 14.719, 5.5], [-0.17, 2.947, 5.5], [-2.049, 6.472, 5.503], [-1.203, 12.358, 5.503], [3.898, 6.472, 5.503], [2.627, 12.909, 5.502], [0.936, 1.137, 5.502], [1.782, 7.023, 5.502], [0.432, 11.007, 5.502], [5.533, 5.121, 5.502], [-0.413, 5.121, 5.502], [1.536, 2.704, 15.515], [2.425, 8.512, 15.448], [-0.75, 10.822, 15.64], [0.717, 13.954, 16.843], [3.885, 4.837, 15.432], [4.802, 10.612, 15.508], [-3.146, 8.34, 15.341], [-3.969, 11.259, 16.154], [-0.813, 1.664, 18.847], [-0.782, 5.305, 19.036], [-1.105, 8.898, 18.864], [-1.515, 12.47, 19.041], [2.809, 4.372, 19.04], [2.507, 8.001, 19.094], [2.425, 11.621, 18.756], [2.234, 15.595, 19.34], [1.066, 3.003, 21.914], [0.851, 6.682, 21.914], [0.636, 10.36, 21.914], [0.422, 14.039, 21.914], [4.462, 5.946, 21.914], [4.247, 9.625, 21.914], [-2.76, 7.418, 21.914], [-2.974, 11.096, 21.914], [-0.632, 1.531, 24.891], [-0.847, 5.21, 24.891], [-1.062, 8.889, 24.891], [-1.276, 12.568, 24.891], [2.764, 4.474, 24.891], [2.549, 8.153, 24.891], [2.334, 11.832, 24.891], [2.12, 15.511, 24.891]]}, "structure_relaxed_by_DFT": {"cell_angstrom": [[6.792, 5.886, 0.0], [-4.255, 11.772, 0.0], [0.0, 0.0, 30.391]], "elements": ["Ta", "Ta", "Ta", "N", "N", "N", "N", "N", "N", "N", "N", "N", "Ta", "Ta", "Ta", "Ta", "Ta", "Ta", "Ta", "Ta", "Ta", "N", "N", "N", "N", "N", "N", "N", "N", "N", "Ta", "Ta", "Ta", "Ta", "Ta", "Ta", "Ta", "Ta", "Ta", "N", "N", "N", "N", "N", "N", "N", "N", "N", "Ta", "Ta", "Ta", "Ta", "Ta", "Ta", "Ta", "Ta", "Ta", "N", "N", "N", "N", "N", "N", "N", "N", "N", "Ta", "Ta", "Ta", "Ta", "Ta", "Ta", "Ta", "Ta", "Ta", "N", "N", "N", "N", "N", "N", "N", "N", "N", "Ta", "Ta", "Ta", "Ta", "Ta", "Ta", "Na", "Na", "Na", "Na", "Na", "Na", "Na", "Na", "Na", "Na", "Na", "Na", "Na", "Na", "Na", "Na", "Na", "Na", "Na", "Na", "Na", "Na", "Na", "Na", "Na", "Na", "Na", "Na", "Na", "Na", "Na", "Na"], "positions_angstrom": [[-0.08, 7.331, 13.619], [0.797, 13.236, 13.641], [5.868, 7.329, 13.643], [-2.936, 10.14, 13.635], [2.153, 4.248, 13.616], [2.998, 10.123, 13.617], [1.101, 14.931, 14.595], [-0.688, 3.16, 14.504], [0.146, 9.042, 14.498], [-0.53, 11.67, 13.295], [4.548, 5.74, 13.295], [-1.387, 5.752, 13.312], [0.994, 10.15, 13.113], [1.84, 16.031, 13.134], [0.145, 4.256, 13.118], [3.369, 12.029, 13.032], [-2.571, 12.034, 13.074], [2.517, 6.148, 13.027], [-2.018, 9.127, 12.169], [3.077, 3.247, 12.155], [3.924, 9.122, 12.164], [0.79, 5.975, 11.77], [1.643, 11.864, 11.775], [6.748, 5.976, 11.789], [-0.247, 9.797, 11.343], [0.604, 15.68, 11.348], [-1.095, 3.906, 11.344], [3.922, 13.337, 11.37], [-2.025, 13.336, 11.382], [3.071, 7.448, 11.369], [1.003, 8.0, 11.129], [1.853, 13.889, 11.135], [0.161, 2.111, 11.136], [-1.25, 6.021, 11.133], [-0.404, 11.914, 11.138], [4.698, 6.023, 11.134], [-3.417, 10.794, 10.228], [1.684, 4.906, 10.219], [2.53, 10.793, 10.219], [-0.616, 7.573, 9.768], [0.229, 13.459, 9.768], [5.33, 7.573, 9.768], [-1.631, 11.439, 9.424], [3.47, 5.553, 9.424], [4.315, 11.439, 9.424], [2.493, 15.014, 9.424], [0.802, 3.241, 9.424], [1.648, 9.128, 9.424], [-2.7, 7.691, 9.216], [-1.855, 13.577, 9.216], [3.246, 7.691, 9.216], [-0.436, 9.653, 9.216], [0.409, 15.539, 9.216], [-1.282, 3.767, 9.216], [0.267, 6.555, 8.24], [1.113, 12.441, 8.24], [6.214, 6.555, 8.24], [-2.008, 9.183, 7.776], [3.093, 3.297, 7.776], [3.938, 9.183, 7.776], [2.9, 13.083, 7.514], [1.209, 1.311, 7.514], [2.055, 7.197, 7.514], [0.223, 10.76, 7.514], [5.324, 4.874, 7.514], [-0.622, 4.874, 7.514], [2.683, 15.224, 7.27], [0.992, 3.452, 7.27], [1.837, 9.338, 7.27], [-1.865, 11.279, 7.268], [3.236, 5.393, 7.268], [4.081, 11.279, 7.268], [-1.084, 8.114, 6.273], [-0.238, 14.0, 6.273], [4.863, 8.114, 6.273], [-3.497, 10.895, 5.946], [1.604, 5.009, 5.946], [2.45, 10.895, 5.946], [0.676, 8.833, 5.5], [1.521, 14.719, 5.5], [-0.17, 2.947, 5.5], [-2.049, 6.472, 5.503], [-1.203, 12.358, 5.503], [3.898, 6.472, 5.503], [2.627, 12.909, 5.502], [0.936, 1.137, 5.502], [1.782, 7.023, 5.502], [0.432, 11.007, 5.502], [5.533, 5.121, 5.502], [-0.413, 5.121, 5.502], [1.526, 2.697, 15.508], [2.4, 8.479, 15.439], [-0.676, 10.885, 15.67], [0.77, 13.949, 16.775], [3.89, 4.883, 15.471], [4.769, 10.627, 15.525], [-3.053, 8.379, 15.315], [-3.939, 11.287, 16.116], [-0.914, 1.654, 18.636], [-0.671, 5.262, 18.925], [-1.165, 8.823, 18.743], [-1.54, 12.494, 18.939], [2.856, 4.413, 18.971], [2.42, 8.038, 19.029], [2.464, 11.674, 18.745], [2.236, 15.644, 19.243], [1.058, 2.994, 21.884], [0.844, 6.673, 21.884], [0.629, 10.352, 21.884], [0.414, 14.031, 21.884], [4.454, 5.937, 21.884], [4.24, 9.616, 21.884], [-2.767, 7.409, 21.884], [-2.982, 11.088, 21.884], [-0.64, 1.523, 24.861], [-0.854, 5.202, 24.861], [-1.069, 8.88, 24.861], [-1.284, 12.559, 24.861], [2.756, 4.466, 24.861], [2.542, 8.145, 24.861], [2.327, 11.823, 24.861], [2.112, 15.502, 24.861]]}, "work_of_adhesion_is_capped": "The calculated work to part is larger than the metal's own work of cohesion, so the work of adhesion is the latter. The work to part is the interface's, and a margin of under about 0.1 J/m² doesn't settle which would break first.", "notes_on_the_results": {"warnings": ["The first layer's atoms have moved sideways against one another by 1.2 Å in rms, so that layer has turned or rearranged under the rest of the film, and the results are for that structure. In PET-MAD this placing takes 1.30 J/m² to part, against a median of 1.29 for all 16.", "The ceramic's highest atom, from which the height is taken, is one N that stands 0.24 Å higher than the top of the bare face. It needn't have risen alone."]}, "run_times": ["search of a film's placings with PET-MAD (122 atoms): 104 s on 16 vCPUs (AMD EPYC).", "r²SCAN+rVV10 relaxation of a slab, 5 runs (32 to 122 atoms): 19 to 235 s each on 16 vCPUs (AMD EPYC)."]}